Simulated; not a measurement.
{"formula": "NiBiAs", "space_group": "Pmn2_1", "property": "electric field gradients and quadrupole couplings", "method": {"name": "r²SCAN", "program": "our DFT code", "known_error": "In our tests on 74 crystals, 83 quadrupole couplings of various elements lay typically 10% from the measured ones, and within 25% four times in five, though small ones can be far off."}, "notes": ["The gradients are for atoms at rest. Vzz is the tensor's principal value of largest size. A coupling is the size of eQVzz/h, for the isotope's tabulated quadrupole moment Q (Stone, IAEA, INDC(NDS)-0833, 2021, and for Bi arXiv:2503.19488). The gradients are calculated with harder PAW data than usual, which can change the gradients at elements other than Bi by about a tenth.", "Spin–orbit coupling is left out, which can move the gradients at and beside Bi. In our tests it moved some heavy elements' by next to nothing, and Bi's in Bi₂Se₃ by over half.", "The gradient at Ni is less sure than the known error says. In our repeats of gradients over 0.3 × 10²¹ V/m² that passed our other checks, our DFT code's and VASP's sizes differed by over a quarter at 17 of 48 sites of Ni and 12 of 44 of Ir, against 4% of all others."], "caution": "Some of these results are doubtful; see the notes after them.", "values": {"sites": {"Ni": {"Vzz_1e21_V_per_m2": 0.76, "asymmetry": 0.62, "isotope": "61Ni", "quadrupole_coupling_size_MHz": 2.96, "highest_NQR_line_MHz": 1.57}, "Bi": {"Vzz_1e21_V_per_m2": 22.8, "asymmetry": 0.54, "Vzz_axis": "towards a neighbouring As", "isotope": "209Bi", "quadrupole_coupling_size_MHz": 233, "highest_NQR_line_MHz": 37.9}, "As": {"Vzz_1e21_V_per_m2": 9.97, "asymmetry": 0.07, "isotope": "75As", "quadrupole_coupling_size_MHz": 75.0, "highest_NQR_line_MHz": 37.5}}}, "structure": {"cell": {"a": 3.785, "b": 5.055, "c": 6.235}, "sites": [["Ni", "2a", 0, 0.2014, 0], ["Bi", "2a", 0, 0.4643, 0.3675], ["As", "2a", 0, 0.0307, 0.6479]], "relaxed_in": "r²SCAN", "starting_structure": "a calculated one from the Alexandria database"}, "ground_state": {"method": "r²SCAN", "program": "our DFT code", "energy_above_hull_meV_per_atom": 93, "magnetic_order": "none"}, "notes_on_the_results": {"notes": ["By Löwdin's projections, Bi's p orbital along the axis of Vzz holds 0.92 electrons, and the two across it 1.08 each on average. These counts move charge from anions to cations, so they compare only between sites with like neighbours, and to about 0.03 electron. In our tests an imbalance of under 0.2 electron followed the gradient poorly.", "At Ni and As, a coarser mesh of k-points may change the gradient by up to a quarter, or by 0.04 × 10²¹ V/m² where it is small."]}, "run_times": {"this_property": ["Our DFT code, r²SCAN single point with electric field gradients (6 atoms, 3,168 k-points, 800 eV cutoff): 75 s on 16 vCPUs (Intel Xeon).", "Our DFT code, r²SCAN single point with electric field gradients (6 atoms, 1,512 k-points, 800 eV cutoff): 3.0 min on 4 vCPUs (Intel Xeon).", "Our DFT code, r²SCAN single point (6 atoms, 756 k-points): 63 s on 4 vCPUs (Intel Xeon).", "Together these used 36 vCPU-minutes."]}}